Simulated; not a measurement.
{"formula": "ScTiSn", "space_group": "P4/nmm", "property": "altermagnetism and spin splitting", "method": {"name": "r²SCAN", "program": "dft", "known_error": "Its classing of a given order agreed with a second analysis for all 137 antiferromagnets in our tests, so it is as sure as the calculated order and structure."}, "notes": ["The values leave out spin–orbit coupling.", "The remaining notes are on the crystal's structure and ground state.", "r²SCAN can give a metal moments that are too large, or that the real one lacks, and can choose the wrong order."], "values": {"is_altermagnet": false, "largest_spin_moment_within_a_sphere_μB": 0.81}, "structure": {"origin_choice": 2, "cell": {"a": 4.12, "c": 7.644}, "sites": [["Sc", "2c", 0.25, 0.25, 0.3366], ["Ti", "2a", 0.75, 0.25, 0], ["Sn", "2c", 0.25, 0.25, 0.7319]], "relaxed_in": "r²SCAN", "starting_structure": "a calculated one from the Alexandria database"}, "ground_state": {"method": "r²SCAN", "program": "dft", "energy_above_hull_meV_per_atom": 0, "magnetic_order": "antiferromagnetic"}, "notes_on_the_results": {"notes": ["In the calculated order, spins are parallel out to 6.51 Å, and opposed in all of the Ti–Ti pairs at 7.64 Å and in all at 8.18 Å. The real crystal's pattern can be another.", "It isn't an altermagnet, since a translation takes one spin's atoms to the other's, which makes the two spins' bands the same at every k-point. None of the orders that were searched is one."]}}